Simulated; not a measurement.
{"formula": "C4H12Cl3N4O2Rh", "space_group": "P-1", "property": "orbital make-up of the electronic states", "method": {"name": "r²SCAN+rVV10, with Löwdin's projections of the states", "program": "our DFT code", "known_error": "In our tests on 61 crystals, our DFT code and VASP agreed within 0.05 eV on a centre and 1 point on a share nine times in ten, but another choice of orbitals often changes a share by 10 to 60% of itself, and typically moves a centre by 0.1 eV, or by 0.3 for an early metal's d and 0.7 for a metal's p."}, "notes": ["Our DFT code projects the states on free atoms' orbitals, made orthogonal by Löwdin's method, and our own script averages over energy, so counts and shares are approximate.", "A shell's centre is the mean energy of the middle 80% of its filled states, over all its element's atoms, and its marks are the means around their 10% and 90% points. Its count includes its share of the bonds, so a formally empty shell has one too.", "What a shell has below the lowest energy that is counted, as in the 2s bands of N, O and F, is left out, so its count can be short.", "Energies are from the valence-band top, and states are counted down to −12 eV. A shell may have gaps between its marks, so its centre is a mean and needn't be a level. Weight in a distant band can pull a mark far out, and the centre too.", "The shares of the highest filled and the lowest empty state are means over any states that are degenerate with them. Those within 0.3 eV can differ, since a flatter band nearby can outweigh that state.", "The rest of the states lies in shells that aren't named, such as most elements' outer s, or in no orbital, as between the atoms. Most metals' empty p shells aren't projected on, so their neighbours' counts and shares take in part of that weight.", "The remaining notes are on the crystal's structure and ground state.", "In a crystal of molecules, the gap in r²SCAN+rVV10 was typically 35 to 45% narrower than by G₀W₀ in our tests."], "values": {"filled_shells": {"Rh 4d": {"electrons_per_atom": 7.5, "centre_eV": -2.19, "lower_mark_eV": -5.9, "upper_mark_eV": -0.1}, "C 2p": {"electrons_per_atom": 2.5, "centre_eV": -5.48, "lower_mark_eV": -8.1, "upper_mark_eV": -3.5}, "O 2p": {"electrons_per_atom": 4.2, "centre_eV": -5.8, "lower_mark_eV": -9.8, "upper_mark_eV": -2.5}, "N 2p": {"electrons_per_atom": 3.8, "centre_eV": -6.09, "lower_mark_eV": -9.5, "upper_mark_eV": -2.1}, "H 1s": {"electrons_per_atom": 0.5, "centre_eV": -6.21, "lower_mark_eV": -9.5, "upper_mark_eV": -3.5}, "Cl 3p": {"electrons_per_atom": 5.6, "centre_eV": -1.7, "lower_mark_eV": -3.6, "upper_mark_eV": -0.6}}, "shares_within_0.3_eV_of_the_valence_band_top_percent": {"Rh 4d": 52, "Cl 3p": 37, "N 2p": 4, "C 2p": 3, "O 2p": 2, "H 1s": 1, "the rest": 1}, "shares_within_0.3_eV_of_the_conduction_band_bottom_percent": {"Rh 4d": 48, "Cl 3p": 32, "N 2p": 8, "H 1s": 1, "O 2p": 1, "the rest": 9}, "shares_of_the_highest_filled_state_percent": {"Rh 4d": 50, "Cl 3p": 37, "N 2p": 6, "C 2p": 3, "O 2p": 2, "H 1s": 1, "the rest": 1}, "shares_of_the_lowest_empty_state_percent": {"Rh 4d": 48, "Cl 3p": 30, "N 2p": 9, "H 1s": 1, "O 2p": 1, "C 2p": 1, "the rest": 10}}, "structure": {"cell": {"a": 8.354, "b": 8.392, "c": 8.566, "alpha": 87.77, "beta": 79.98, "gamma": 81.58}, "sites": [["Rh", "1a", 0, 0, 0], ["Rh", "1g", 0, 0.5, 0.5], ["C", "2i", 0.2702, 0.4025, 0.6552], ["C", "2i", 0.3314, 0.8676, 0.903], ["C", "2i", 0.413, 0.3155, 0.7181], ["C", "2i", 0.496, 0.8065, 0.8146], ["O", "2i", 0.2485, 0.5612, 0.6814], ["O", "2i", 0.3198, 0.8458, 0.0598], ["N", "2i", 0.1036, 0.6465, 0.6238], ["N", "2i", 0.1511, 0.8883, 0.1442], ["N", "2i", 0.1731, 0.3426, 0.5815], ["N", "2i", 0.207, 0.934, 0.8445], ["H", "2i", 0.0281, 0.6875, 0.7279], ["H", "2i", 0.1234, 0.7765, 0.1865], ["H", "2i", 0.1486, 0.743, 0.5607], ["H", "2i", 0.1687, 0.9507, 0.2403], ["H", "2i", 0.199, 0.2216, 0.5583], ["H", "2i", 0.224, 0.9476, 0.7231], ["H", "2i", 0.3887, 0.322, 0.8473], ["H", "2i", 0.4076, 0.1532, 0.1321], ["H", "2i", 0.4349, 0.1901, 0.6823], ["H", "2i", 0.4931, 0.1531, 0.3086], ["H", "2i", 0.523, 0.3709, 0.6746], ["H", "2i", 0.5152, 0.675, 0.8197], ["Cl", "2i", 0.0927, 0.2442, 0.0353], ["Cl", "2i", 0.1949, 0.5362, 0.2747], ["Cl", "2i", 0.2402, 0.9724, 0.4729]], "relaxed_in": "r²SCAN+rVV10", "starting_structure": "a measured one from the Crystallography Open Database"}, "ground_state": {"method": "r²SCAN+rVV10", "program": "our DFT code", "energy_above_hull_meV_per_atom": 253, "magnetic_order": "none"}, "run_times": {"this_property": ["Our DFT code, r²SCAN+rVV10 single point with density of states (52 atoms, 3×3×3 k-mesh, 7×7×7 k-mesh for the density of states): 1.7 min on 16 vCPUs (AMD EPYC)."]}}